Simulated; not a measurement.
{"formula": "Cs2HgSe2", "space_group": "Pbam", "property": "relaxed structure and ground state", "method": {"name": "LDA", "program": "dft", "in_general": "The crystal is relaxed with density functional theory in a plane-wave PAW code, using LDA, the local density approximation, with spin. DFT starts from a learned potential's guess (PET-MAD or PET-OMat) where that lies near the starting structure, and from the starting structure too where the guess goes far. A few collinear magnetic orders are tried wherever a moment survives, and the relaxation keeps the starting symmetry unless such an order lowers it. All this is at 0 K, for perfectly ordered crystals, without zero-point energy, spin–orbit coupling, a Hubbard U or long-range dispersion forces.", "caveats": ["Its PAW files were made for PBE, and in tests two programs' LDA formation energies typically differed by 0.01 eV per atom, and by 0.02 in oxides."]}, "structure": {"cell": {"a": 8.031, "b": 9.979, "c": 4.628}, "sites": [["Cs", "4g", 0.1047, 0.3313, 0], ["Hg", "2b", 0, 0, 0.5], ["Se", "4h", 0.2237, 0.5934, 0.5]], "relaxed_in": "LDA", "starting_structure": "a measured one from the Crystallography Open Database", "before_relaxation": {"space_group": "Pbam", "cell": {"a": 8.185, "b": 10.33, "c": 4.711}, "sites": [["Cs", "4g", 0.1078, 0.3331, 0], ["Hg", "2b", 0, 0, 0.5], ["Se", "4h", 0.2302, 0.5944, 0.5]]}}, "values": {"volume_Å3_per_atom": 37.09, "density_g_per_cm3": 5.59, "formation_energy_eV_per_atom": -0.883, "band_gap_eV": 1.89, "least_direct_gap_eV": 1.94, "magnetic_order": "none"}, "measured": ["Measured at 100 K: a = 8.185 Å, b = 10.330 Å and c = 4.711 Å (Donsbach and Dehnen, Inorganic Chemistry Frontiers, 2016; COD 4349600). The relaxed volume is 6.9% smaller. In the measured cell, the relaxed fractional coordinates put every atom within 0.06 Å of its measured place."], "notes_on_the_results": {"notes": ["Relaxed Cs₂HgSe₂: space group Pbam, 10 atoms in the primitive cell, 37.09 Å³ per atom, 5.59 g/cm³", "Neighbours: Cs has 6 Se (4 at 3.59 and 2 at 3.62 Å) [distorted CsSe₆ trigonal prism]. Hg has 2 Se at 2.41 Å (180° apart). Se has 1 Hg at 2.41 Å and 6 Cs (4 at 3.59 and 2 at 3.62 Å). The shortest Cs–Cs distance is 3.76 Å.", "Formation energy: −0.883 eV per atom, from bcc Cs (space group Im-3m), solid Hg (space group R-3m) and trigonal Se (space group P3_121).", "Magnetism: no moments survive from a start with parallel spins.", "Band gap (LDA): 1.89 eV, indirect, from a point near k = (0.35, 0, 0) to Γ. At their nearest, the two edges' k-points lie 0.27 Å⁻¹ apart. The least direct gap is 1.94 eV, at Γ. Here k is in the reciprocal axes of the conventional cell."]}, "run_times": {"this_calculation": ["LDA single point (10 atoms, 45 k-points, spin-polarised): 13 s on 4 vCPUs (AMD EPYC).", "LDA relaxation (10 atoms, 45 k-points, 7 steps): 15 s on 4 vCPUs (AMD EPYC).", "LDA relaxation (10 atoms, 108 k-points, 2 steps): 8 s on 16 vCPUs (Intel Xeon).", "LDA single point with band energies, 3 runs (10 atoms, 45 k-points): from 6 s (bands at 7 k-points) to 12 s (bands at 55 k-points) on 4 vCPUs (AMD EPYC), summing to 26 s.", "Together these used 5.7 vCPU-minutes."]}}